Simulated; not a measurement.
{"formula": "Pd4Zn", "space_group": "R-3m", "property": "plasma frequency and Fermi velocity", "method": {"name": "r²SCAN", "program": "The DFT code and BoltzTraP2 26.3.1", "known_error": "In our tests on 28 metals, its plasma frequencies missed the measured ones by 13% in the median and were mostly too high, most of all in the magnets Fe and FeSn, at 1.7 and 2.6 times the measured."}, "notes": ["BoltzTraP2 interpolated the bands from 8636 irreducible k-points. The sums over the Fermi surface are at 300 K, without spin–orbit coupling. The plasma frequency is Drude's, unscreened. All electrons are taken to have one mean free path λ, which isn't calculated. Correlations that make electrons heavier are left out.", "These are the figures of the magnetic order that is given, and can change much with that order."], "caution": "The crystal's structure or ground state is in some doubt; see the notes after the results.", "structure": {"cell": {"a": 2.788, "c": 32.629}, "sites": [["Pd", "6c", 0, 0, 0.2014], ["Pd", "6c", 0, 0, 0.3951], ["Zn", "3a", 0, 0, 0]], "relaxed_in": "r²SCAN", "starting_structure": "a calculated one from the Materials Project"}, "values": {"plasma_frequency_eV": 5.76, "rms_fermi_velocity_1e5_m_per_s": 5.3, "resistivity_times_mean_free_path_1e-16_ohm_m2": 9.18, "lowest_plasma_frequency_eV": 4.95, "highest_plasma_frequency_eV": 6.12, "resistivity_times_mean_free_path_along_best_axis_1e-16_ohm_m2": 7.46, "resistivity_times_mean_free_path_along_worst_axis_1e-16_ohm_m2": 17.0}, "ground_state": {"method": "r²SCAN", "program": "dft", "energy_above_hull_meV_per_atom": 77, "magnetic_order": "antiferromagnetic", "kind_of_order_is_decided_in_this_method": false}, "notes_on_the_results": {"notes": ["The plasma frequency is 6.12 eV in the ab plane and 4.95 along c, with a root mean square of 5.76. On their own k-mesh, these sums have 0.66 states per eV and atom at the Fermi level.", "The resistivity times λ is 7.46 × 10⁻¹⁶ Ω m² in the ab plane and 17.0 along c, with a harmonic mean of 9.18.", "The remaining notes are on the crystal's structure and ground state.", "The magnetic order is undecided, since the lowest states are too close to rank with confidence. DFT often gives a metal weak moments that the real one lacks, so this one's may not be real."]}, "run_times": {"this_property": ["r²SCAN single point with band energies, 40 runs (10 atoms, 784 k-points, spin-polarised): from 20 s (bands at 65 k-points) to 94 s (bands at 411 k-points) on 16 vCPUs, summing to 30 min.", "BoltzTraP2, band interpolation and Boltzmann transport, 5 runs (10 atoms): from 25 s (38 bands, 65 irreducible k-points) to 1.7 min (38 bands, 3,000 irreducible k-points) on 4 vCPUs (AMD EPYC), summing to 3.9 min.", "BoltzTraP2, band interpolation and Boltzmann transport (10 atoms, 40 bands, 8,636 irreducible k-points): 6.9 min on 32 vCPUs (AMD EPYC).", "Together these used 12 vCPU-hours."]}}